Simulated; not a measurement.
{"formula": "Sr3OSe2", "space_group": "C2/c", "property": "Bader charges", "method": {"name": "r²SCAN+rVV10, with Bader's analysis of the density", "program": "our DFT code", "known_error": "In our tests on over 100 crystals, our DFT code's and VASP's mean charges of an element differed by 0.01 e in the median, and by about 0.3 e at most, in perchlorates, where our DFT code's match a calculation with all the electrons."}, "notes": ["A Bader charge is not an oxidation state: in a salt it's usually smaller, and in an alloy it also counts how the atoms share the space.", "Our own script averages the atoms' charges, and gives any maximum of the density on a bond between two like atoms of a non-metal or metalloid to those atoms.", "The remaining notes are on the crystal's structure and ground state.", "The gap in r²SCAN+rVV10 is typically 20 to 30% too narrow, by our tests."], "values": {"mean_charges_e": {"Sr": 1.51, "O": -1.5, "Se": -1.51}, "mean_basin_volumes_Å3": {"Sr": 19.7, "O": 18.6, "Se": 43.4}}, "structure": {"cell": {"a": 6.661, "b": 13.423, "c": 14.751, "beta": 94.46}, "sites": [["Sr", "4e", 0, 0.0118, 0.25], ["Sr", "4e", 0, 0.4008, 0.25], ["Sr", "8f", 0.1862, 0.3255, 0.8684], ["Sr", "8f", 0.2348, 0.0963, 0.5325], ["O", "8f", 0.2225, 0.4959, 0.8391], ["Se", "8f", 0.22, 0.2074, 0.3451], ["Se", "8f", 0.2398, 0.1032, 0.9263]], "relaxed_in": "r²SCAN+rVV10", "starting_structure": "a calculated one from the Alexandria database"}, "ground_state": {"method": "r²SCAN+rVV10", "program": "our DFT code", "energy_above_hull_meV_per_atom": 109, "magnetic_order": "none"}, "run_times": {"this_property": ["Our DFT code, r²SCAN+rVV10 single point with Bader charges (24 atoms, 75 k-points): 19 s on 16 vCPUs (AMD EPYC)."]}}